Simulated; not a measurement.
{"formula": "Bi(HSeO3)(SeO3)", "space_group": "Cc", "property": "point defect", "of": {"defect": "N on O's site", "site": ["O", "4a", 0.5592, 0.5278, 0.789]}, "method": {"name": "r²SCAN+rVV10 supercell at one k-point, searched from several starting structures in PBEsol, corrected for its size, and set against HSE06's band edges", "program": "VASP 6.6.1, with our DFT code for the band edges and the permittivity, and pydefect 0.10.1 for the correction", "known_error": "Twenty-four acceptors' levels were 0.26 eV from measured ones on average, and mostly too deep; formation energies were 0.5 eV off for Schottky and Frenkel pairs, nearly all in halides, and a like calculation of neutral oxygen vacancies was 0.8 eV off."}, "notes": ["Only the nearest neighbours are listed, so longer bonds may be left out.", "The remaining notes are on the crystal's structure and ground state.", "Without spin–orbit coupling, a wide gap in r²SCAN+rVV10 of an oxide of Bi is typically within about 10% of the measured edge of absorption.", "With spin–orbit coupling a gap in r²SCAN+rVV10 is usually too narrow, so it needn't be nearer the real one than the gap without."], "caution": "Some of these results are doubtful; see the notes after them.", "structure": {"cell": {"a": 5.483, "b": 7.547, "c": 13.939, "beta": 89.24}, "sites": [["Bi", "4a", 0, 0.1936, 0], ["H", "4a", -0.0843, 0.1082, 0.7994], ["Se", "4a", 0.456, 0.0667, 0.1404], ["Se", "4a", 0.478, 0.3081, 0.822], ["O", "4a", 0.2599, 0.2468, 0.3576], ["O", "4a", 0.2215, 0.3257, 0.6235], ["O", "4a", 0.3267, 0.3543, 0.9256], ["O", "4a", 0.2435, 0.2313, 0.1299], ["O", "4a", 0.4093, -0.0261, 0.0276], ["O", "4a", 0.5592, 0.5278, 0.789]], "relaxed_in": "r²SCAN+rVV10", "starting_structure": "a calculated one from the Materials Project"}, "values": {"stable_charges": null, "transition_levels": null, "formation_energy_with_fermi_level_at_valence_band_top_eV": null, "formation_energy_with_fermi_level_in_mid_gap_eV": null}, "ground_state": {"method": "r²SCAN+rVV10", "program": "our DFT code", "energy_above_hull_meV_per_atom": 27, "magnetic_order": "none"}, "notes_on_the_results": {"notes": ["Charges from +3 to −1 were calculated, in a supercell of 120 atoms whose images lie 11.0 Å apart. There, at one k-point, VASP relaxed 16 defect structures with PBEsol, and then, with r²SCAN+rVV10, the best at each charge that the defect held. A relaxation stops, often at its first step in the second functional, once it is predicted to gain under 4 meV more in the first or 8 meV in the second, and that gain is counted. One that runs out of steps may have up to 50 meV left. The size correction (after Kumagai and Oba) uses a static permittivity of 8.6 to 18.9 by axis. Of three sites it is on the one that is lowest at a charge of −1, by 0.57 and 0.60 eV in PBEsol. Its other charges were started only there, and on another site its levels may differ. Of the six sites that O has, only three were calculated.", "The band edges are HSE06's, by our DFT code, 4.9 eV apart. Aligned by the mean electrostatic potential, HSE06's valence-band top lies 0.50 eV below r²SCAN+rVV10's, and its conduction-band bottom 0.38 eV above r²SCAN+rVV10's, whose gap is 4.00 eV with the supercell's settings. These values leave out spin–orbit coupling, which narrows the ground state's gap by 0.75 eV. Unless it is said below, a deep level stays put while those edges move, so its depth changes by that edge's shift.", "The defect's levels aren't settled, since at a charge of +2 a run didn't finish or didn't settle.", "The study goes on without counting those runs of the defect, so none of the numbers below is settled. As the Fermi level rises through the gap, the defect's charge goes from +3 to +1, then −1. (+3/+1) lies 1.10 eV above the valence-band top and 3.78 eV below the conduction-band bottom. It takes more than one electron at once (negative U), and there the charge +2 lies 0.17 eV higher. (+1/−1) lies 1.58 eV above the valence-band top and 3.30 eV below the conduction-band bottom. It takes more than one electron at once, but there the charge 0 lies 0.01 eV higher, so near that a negative U isn't shown. A missing state could only deepen the acceptor level.", "At a charge of −1, it has 1 H at 1.03 Å, where O had 1 H at 1.00 Å, and lies 0.6 Å off the site. At a charge of +1, it has 1 H at 1.03 Å, where O had 1 H at 1.00 Å, and lies 0.7 Å off the site, and one H atom has moved 1.1 Å off its site. At a charge of +3, it has 1 O at 1.20 Å, where O had 1 H at 1.00 Å, and lies 0.5 Å off the site, and one O atom has moved 1.5 Å towards the defect's site.", "Formation energy, not settled: 2.89 eV with the Fermi level in mid-gap (−0.03 eV at the valence-band top and 0.45 eV at the conduction-band bottom), under the conditions of growth that favour the defect most, with chemical potentials, counted from the elements at 0 K, of −1.03 eV for N and −1.15 eV for O, in equilibrium with N₂ gas at 1000 K and 1 bar, elemental Se, solid Bi₂(SeO₃)₃ from the Materials Project and solid Bi(HSeO₃)(SeO₃)·2H₂O (structure by analogy). Where the energy is below zero, the defect would form until it had moved the Fermi level. These energies put the crystal 27 meV per atom above its competing phases, which is within the functional's error, so the chemical potentials are those at which those phases coexist.", "At a charge of 0 the defect can capture an electron from the conduction-band bottom, which frees 3.31 eV. Its luminescence isn't settled, since its levels aren't, so these numbers are only for information. The atoms then move, by 5.2 amu^½ Å in mass-weighted distance, and give 1.37 eV to phonons, so the emission peaks at 1.94 eV. Of that relaxation, 0.29 eV is the correction for the cell's size, mostly for the ions' polarisation beyond it. The motion and its forces are only those within the cell. By the forces that set off that motion, the phonons' mean energy is 63 meV, and so the Huang–Rhys factor is 22. That makes the band 0.69 eV wide at half its height in the cold, and 0.76 eV at 300 K. The two states' parabolas cross 0.69 eV up, which is the classical barrier to capture without light. Any error in HSE06's gap passes into these energies. This capture is at the level (0/−1), 1.57 eV above the valence-band top and 3.31 eV below the conduction-band bottom. That isn't among the levels above, since the state at a charge of 0 misses being stable by 0.01 eV where it comes nearest. In that state, with one unpaired electron and 74% of the atoms' spin on one N, it has 1 H at 1.04 Å, where O had 1 H at 1.00 Å, and one H atom has moved 1.0 Å off its site.", "At a charge of +2 at least one starting structure didn't settle, or rearranged the whole cell, and is left out.", "The remaining notes are on the crystal's structure and ground state.", "The crystal's relaxation moved far from the starting structure."]}, "run_times": {"this_property": ["Our DFT code, r²SCAN single point (20 atoms, 30 k-points): 12 s on 4 vCPUs (Intel Xeon).", "Our DFT code, r²SCAN single point (20 atoms, 144 k-points): 11 s on 16 vCPUs (Intel Xeon).", "Our DFT code, r²SCAN single point with band energies, 2 runs (20 atoms, 30 k-points): 17 s (bands at 45 k-points) and 68 s (bands at 79 k-points) on 16 vCPUs (Intel Xeon).", "Our DFT code, r²SCAN single point with band energies, 2 runs (20 atoms): 22 s (30 k-points, bands at 15 k-points) and 26 s (72 k-points, bands at 4 k-points) on 4 vCPUs (Intel Xeon).", "Our DFT code, HSE06 single point with band energies (20 atoms, 30 k-points, bands at 4 k-points): 14 min on 16 vCPUs (Intel Xeon).", "Our DFT code, r²SCAN DFPT Γ-point phonons, permittivity and Born charges with their ground state (20 atoms, 30 k-points, 144-point k-mesh for the field's response in a reduced basis): 16 min on 16 vCPUs (Intel Xeon).", "pydefect, finite-size charge corrections, 17 runs: 2 to 4 s each on 4 vCPUs (Intel Xeon), summing to 47 s.", "Its runs, timed or not, include those on the perfect crystal, and any on an element, but not those behind its hull of competing phases."]}}